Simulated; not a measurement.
{"subject": "A step of wet etching: the Si–Si bond of Si(GeH₃)(SiH₃)(OH)–SiH₃, attacked in water by H₂O₂, as an oxidant, with 3 further water molecules", "context": "The cluster is a free molecule that stands for one site of SiGe, with no lattice to hold it. The etchant is met in peroxide baths. Clusters and etchants are crossed systematically, so this needn't be a workable etch, and one step's rate isn't a film's etch rate.", "cluster_smiles": "O[Si:1]([SiH3])([GeH3])[SiH3:2]", "etchant_smiles": "[OH:3][OH:4]", "numbered_atoms": "1 is the centre, 2 leaves it, and 3 or an atom like it attacks, and parts from 4. Protons on N, O, S and halogens are free to move, so the names are of the starting forms.", "total_charge": 0, "method": {"search": "A learned potential (OrbMol-v2), with a correction for the solvent that we fitted to DFT, searched at random for the complexes, intermediates and saddles, with protons passing directly or by way of the other molecules. It kept only paths on which the named etchant breaks the named bond, though a water may bind the centre too, and which leave the cluster's other bonds whole. So an attack by another of the molecules, on another bond or on a capping group may be faster. Most of that search ran on a quicker network that we taught to copy the potential, which then refined the lowest. All structures are closed shells, so no path by way of radicals, or of the solid's own electrons and holes, was searched.", "structures_and_vibrations": "B3LYP-D4 in PySCF, in a C-PCM continuum of water with SMD's radii (but at least 2 Å for metals), then converged the lowest candidates, followed each saddle downhill to both its ends by relaxations in short steps, and gave the vibrations, by differences of its forces. Its basis is def2-SVP on H to F, and def2-TZVP on heavier atoms without the main groups' f functions, with diffuse functions on N, chalcogens and halogens. Every structure, vibration and energy here is from DFT or beyond. ", "energies": "Final energies are single points by PySCF, in the def2-TZVPD basis with density fitting, in SMD's continuum of water at 25 °C, with SMD18's radii for Br and I and at least 2 Å for each metal. Elements past Kr have def2's scalar-relativistic core potentials, and there is no other relativity, no spin–orbit coupling and no counterpoise correction. The second continuum is C-PCM, with 1.2 times the van der Waals radii (1.32 Å for H, and at least 2.4 Å for metals) and no surface tensions. The values in a vacuum are on the same structures. There most ions with two or more negative charges don't bind their last electrons, which only the basis holds in. CCSD(T) is a composite estimate of its basis limit in a vacuum, with ωB97M-V's solvation energy added: Hartree–Fock in quadruple zeta, MP2's correlation extrapolated from triple and quadruple zeta (both by PySCF), and Psi4's DLPNO-CCSD(T) less its local MP2 in triple zeta, with its normal cut-offs, but for a tight one on pairs and looser ones on triples. The bases are jun-cc-pV(n+d)Z for H, B to F and Al to Cl, cc-pwCVnZ for the d block, and aug-cc-pwCVnZ less its highest diffuse shell for the heavier p block, with core potentials from Cu on. The d block's outer cores and the heavier p block's d shells are correlated, and other cores are frozen. On 14 small reactions of ours, the local approximation was 0.014 eV (0.6% of their mean size) from canonical CCSD(T) on average, and at most 0.04 eV (3%), and bound every complex a little too weakly.", "charges_and_bond_orders": "Charges, Wiberg's bond orders (both in intrinsic atomic orbitals) and frontier levels are ωB97M-V's in SMD. Atoms are numbered by their lines in that point's own structure, and angles are in degrees.", "free_energies": "A free energy adds to each method's energy the zero-point and thermal terms of a rigid rotor and harmonic oscillator, with Grimme's free-rotor entropy for soft modes, at 1 mol/L. Each state is the lowest arrangement that was found for it, with no symmetry number or entropy of conformers, so values are for one bond. Changes of conformer and of hydrogen bonds, the moves of protons away from an intermediate's centre or within the reactants' and products' complexes, and a metal's uptake of water are all taken to be fast.", "barriers_and_rates": "The barrier is the largest rise in free energy along the path, from the separate reactants, their complex, or any intermediate that is reached before that rise's top. B3LYP-D4, with estimated thermal terms, judges which minima off the path are so reached. But where such a minimum seemed deep enough to raise the barrier, and its way in lay within about 30 kJ/mol of that top, ωB97M-V at 25 °C settles it for all methods. Every method's barrier is along the path that is lowest by ωB97M-V, which needn't be its own lowest. Rates are Eyring's, with no tunnelling or recrossing. The continuum is that of pure water at 25 °C at every temperature, which is a rough stand-in for a hot or concentrated bath, and its own entropy is counted in the energy. Bringing molecules together costs a gas's entropy here, so a barrier from the separate reactants probably grows too fast with temperature, by roughly 15 kJ/mol in 100 K, and these rates give no reliable activation energy."}, "known_errors": "These calculations missed their check against measurements, in every method. On 31 measured rates of molecules in water, ωB97M-V's barriers are 13 kJ/mol (17%) off on average, which is over a hundredfold in rate. It orders 49 of 53 clearly different pairs of molecules' rates rightly, but its differences are about as far off as the measured ones are large. Against 19 etch rates of Si, Ge and their compounds, each taken as one site's barrier, it's 27 kJ/mol (30%) off, and orders only 16 of 21 clear pairs rightly, so it doesn't predict selectivities. Its 22 activation energies are 30 kJ/mol (51%) too low on average. No molecule tested an oxidation, fluoride's attack on Si, or any bond of Si or Ge but Si–O, and nothing tested HfO₂, ZrO₂, a low-k film or any III–V compound but AlN. For Si–Si and Si–H bonds, ωB97M-V's barriers are 4 kJ/mol (5%) off on average against five etch rates of silicon, in baths with no oxidant. In our oxidations by peroxides, ωB97M-V is on average 14 kJ/mol (about 12% of the barrier) above CCSD(T) at 100 highest saddles whose O–O is over 1.7 Å, by up to 49, but on average level with it at 292 shorter ones. So a barrier with a long O–O is probably too high, and its choice between two mechanisms with unlike O–O lengths is unreliable. The products' complex is the lowest oxidised form that was found, which may lie further steps beyond the last saddle. In our own tests, three new searches in place of the one, with an earlier and less thorough way of following them up, moved 102 barriers by 4 kJ/mol (6%) on average, 13 of them by over 10, and by at most 26. Converging and vibrating the structures again in a triple-zeta basis on every atom moved 21 smaller cases' barriers by 1.2 kJ/mol (1.4%) on average, and by at most 4. The forces leave out the grid's response. Adding it, on a finer grid, moved 34 structures' free energies by 0.3 kJ/mol on average (0.4% of a typical barrier), and by at most 3.", "separate_reactants": {"about": "The zero of every level is the cluster alone at 1 mol/L, and the etchant together with its waters at 1 mol/L, each in the continuum.", "cluster": {"centre": "Si2", "centre's_charge": 0.56, "centre's_neighbours": [{"atoms": "Si2–Si4", "group": "SiH₃, which leaves", "length_ang": 2.345, "bond_order": 0.97, "charge": 0.39}, {"atoms": "Si2–O1", "group": "OH", "length_ang": 1.681, "bond_order": 0.74, "charge": -0.9, "hydrogen_bonds_accepted": 0, "angle_from_the_leaving_atom": 106}, {"atoms": "Si2–Si3", "group": "SiH₃", "length_ang": 2.354, "bond_order": 0.95, "charge": 0.36, "angle_from_the_leaving_atom": 110}, {"atoms": "Si2–Ge5", "group": "GeH₃", "length_ang": 2.4, "bond_order": 0.94, "charge": 0.2, "angle_from_the_leaving_atom": 110}], "highest_filled_eV": -9.168, "lowest_empty_eV": 0.744}, "etchant_with_its_waters": {"molecules": "H₂O₂ + 3 H₂O", "highest_filled_eV": -10.452}}, "mechanism": "oxidation in several steps", "lowest_path_found": [{"point": "the reactants' complex", "molecules": "GeSi₃H₁₀O + H₂O₂ + 3 H₂O", "free_energy_at_25_C_kJ_per_mol": {"ωB97M-V": 19.5, "PBE0-D3(BJ)": 13.5, "r²SCAN-D4": 14.7, "LC-ωPBE-D3(BJ)": 17.7, "ωB97M-V in C-PCM": 26.2}, "energy_without_thermal_terms_by_ωB97M-V_kJ_per_mol": -37.0, "centre": "Si2", "centre's_charge": 0.54, "centre's_neighbours": [{"atoms": "Si2–Si5", "group": "SiH₃, which leaves", "length_ang": 2.347, "bond_order": 0.98, "charge": 0.39}, {"atoms": "Si2–O1", "group": "OH", "length_ang": 1.677, "bond_order": 0.74, "charge": -0.88, "hydrogen_bonds_accepted": 1, "angle_from_the_leaving_atom": 107}, {"atoms": "Si2–Si3", "group": "SiH₃", "length_ang": 2.355, "bond_order": 0.96, "charge": 0.37, "angle_from_the_leaving_atom": 110}, {"atoms": "Si2–Ge4", "group": "GeH₃", "length_ang": 2.402, "bond_order": 0.94, "charge": 0.19, "angle_from_the_leaving_atom": 111}]}, {"point": "saddle 1", "what": "Between the two ends of its descents, Si2–O7 forms and H28 moves from O7 to O10.", "unstable_mode_per_cm": "368i", "that_mode_mostly_changes": ["O7–H28", "O10–H28"], "free_energy_at_25_C_kJ_per_mol": {"ωB97M-V": 73.5, "PBE0-D3(BJ)": 69.9, "r²SCAN-D4": 57.7, "LC-ωPBE-D3(BJ)": 78.3, "ωB97M-V in C-PCM": 72.0}, "energy_without_thermal_terms_by_ωB97M-V_kJ_per_mol": 22.4, "note": "By ωB97M-V, with the thermal terms, it lies under a neighbouring minimum, and so is no barrier from that side.", "centre": "Si2", "centre's_charge": 0.68, "centre's_neighbours": [{"atoms": "Si2–Si5", "group": "SiH₃, which leaves", "length_ang": 2.355, "bond_order": 0.93, "charge": 0.34}, {"atoms": "Si2–O1", "group": "OH", "length_ang": 1.718, "bond_order": 0.66, "charge": -0.85, "hydrogen_bonds_accepted": 1, "angle_from_the_leaving_atom": 122}, {"atoms": "Si2–Si3", "group": "SiH₃", "length_ang": 2.347, "bond_order": 0.94, "charge": 0.35, "angle_from_the_leaving_atom": 117}, {"atoms": "Si2–Ge4", "group": "GeH₃", "length_ang": 2.516, "bond_order": 0.78, "charge": 0.03, "angle_from_the_leaving_atom": 92}, {"atoms": "Si2–O7", "group": "O(O)", "length_ang": 2.003, "bond_order": 0.32, "charge": -0.47, "hydrogen_bonds_accepted": 1, "angle_from_the_leaving_atom": 86}], "other_changing_bonds": [{"atoms": "O7–H28", "length_ang": 1.279, "bond_order": 0.36}, {"atoms": "O10–H28", "length_ang": 1.148, "bond_order": 0.48}]}, {"point": "intermediate 1", "what": "an adduct", "molecules": "GeSi₃H₁₁O₃⁻ + H₃O⁺ + 2 H₂O", "free_energy_at_25_C_kJ_per_mol": {"ωB97M-V": 76.7, "PBE0-D3(BJ)": 73.1, "r²SCAN-D4": 60.3, "LC-ωPBE-D3(BJ)": 84.2, "ωB97M-V in C-PCM": 78.2}, "energy_without_thermal_terms_by_ωB97M-V_kJ_per_mol": 19.6, "centre": "Si2", "centre's_charge": 0.73, "centre's_neighbours": [{"atoms": "Si2–Si5", "group": "SiH₃, which leaves", "length_ang": 2.359, "bond_order": 0.92, "charge": 0.33}, {"atoms": "Si2–O1", "group": "OH", "length_ang": 1.723, "bond_order": 0.65, "charge": -0.85, "hydrogen_bonds_accepted": 1, "angle_from_the_leaving_atom": 124}, {"atoms": "Si2–Si3", "group": "SiH₃", "length_ang": 2.349, "bond_order": 0.93, "charge": 0.34, "angle_from_the_leaving_atom": 117}, {"atoms": "Si2–Ge4", "group": "GeH₃", "length_ang": 2.555, "bond_order": 0.72, "charge": -0.01, "angle_from_the_leaving_atom": 90}, {"atoms": "Si2–O7", "group": "O(O)", "length_ang": 1.891, "bond_order": 0.4, "charge": -0.51, "hydrogen_bonds_accepted": 1, "angle_from_the_leaving_atom": 87}]}, {"point": "saddle 2", "what": "Between the two ends of its descents, Si5–O7 forms, Si2–Si5 breaks, O6–O7 breaks, H22 moves from O8 to O6 and H24 moves from O10 to O8.", "unstable_mode_per_cm": "356i", "that_mode_mostly_changes": ["O6–O7", "Si5–O7"], "free_energy_at_25_C_kJ_per_mol": {"ωB97M-V": 105.9, "PBE0-D3(BJ)": 91.1, "r²SCAN-D4": 61.6, "LC-ωPBE-D3(BJ)": 126.4, "ωB97M-V in C-PCM": 113.5}, "energy_without_thermal_terms_by_ωB97M-V_kJ_per_mol": 45.0, "centre": "Si2", "centre's_charge": 0.81, "centre's_neighbours": [{"atoms": "Si2–Si5", "group": "SiH₃, which leaves", "length_ang": 2.444, "bond_order": 0.73, "charge": 0.34}, {"atoms": "Si2–O1", "group": "OH", "length_ang": 1.748, "bond_order": 0.58, "charge": -0.85, "hydrogen_bonds_accepted": 1, "angle_from_the_leaving_atom": 142}, {"atoms": "Si2–Si3", "group": "SiH₃", "length_ang": 2.347, "bond_order": 0.93, "charge": 0.32, "angle_from_the_leaving_atom": 107}, {"atoms": "Si2–Ge4", "group": "GeH₃", "length_ang": 2.497, "bond_order": 0.78, "charge": 0.04, "angle_from_the_leaving_atom": 89}, {"atoms": "Si2–O7", "group": "O(O)", "length_ang": 1.75, "bond_order": 0.57, "charge": -0.58, "hydrogen_bonds_accepted": 0, "angle_from_the_leaving_atom": 70}], "other_changing_bonds": [{"atoms": "Si5–O7", "length_ang": 2.48, "bond_order": 0.16}, {"atoms": "O6–O7", "length_ang": 1.6, "bond_order": 0.82}, {"atoms": "O8–H24", "length_ang": 1.512, "bond_order": 0.2}, {"atoms": "O10–H24", "length_ang": 1.036, "bond_order": 0.63}]}, {"point": "the products' complex", "molecules": "GeSi₃H₁₀O₂ + 4 H₂O", "free_energy_at_25_C_kJ_per_mol": {"ωB97M-V": -500.6, "PBE0-D3(BJ)": -478.0, "r²SCAN-D4": -492.3, "LC-ωPBE-D3(BJ)": -490.5, "ωB97M-V in C-PCM": -504.3}, "energy_without_thermal_terms_by_ωB97M-V_kJ_per_mol": -560.1, "centre": "Si2", "centre's_charge": 1.08, "centre's_neighbours": [{"atoms": "Si2–Si5", "group": "SiH₃(O), which leaves", "length_ang": 3.132, "bond_order": 0, "charge": 1.01}, {"atoms": "Si2–O1", "group": "OH", "length_ang": 1.653, "bond_order": 0.78, "charge": -0.89, "hydrogen_bonds_accepted": 1}, {"atoms": "Si2–Si3", "group": "SiH₃", "length_ang": 2.347, "bond_order": 0.94, "charge": 0.36}, {"atoms": "Si2–Ge4", "group": "GeH₃", "length_ang": 2.403, "bond_order": 0.91, "charge": 0.16}, {"atoms": "Si2–O7", "group": "O(Si)", "length_ang": 1.666, "bond_order": 0.7, "charge": -1.0, "hydrogen_bonds_accepted": 1}], "imaginary_modes_counted_as_real_per_cm": ["7i"]}], "barrier": {"at_25_C_kJ_per_mol": {"ωB97M-V": 105.9, "PBE0-D3(BJ)": 91.1, "r²SCAN-D4": 61.6, "LC-ωPBE-D3(BJ)": 126.4, "ωB97M-V in C-PCM": 113.5}, "range_over_the_methods_kJ_per_mol": 64.8, "that_range_as_percent_of_ωB97M-V's_barrier": 61, "by_ωB97M-V_it_runs": "from the separate reactants to saddle 2", "its_parts_by_ωB97M-V_kJ_per_mol": {"energy_in_a_vacuum": 5.9, "the_continuum": 39.1, "zero_point_energy": 2.3, "thermal_enthalpy": -3.7, "minus_T_times_entropy": 62.3}, "the_same_rise_by_the_structures'_B3LYP-D4_kJ_per_mol": 100.2}, "rates": [{"celsius": 25, "barrier_by_ωB97M-V_kJ_per_mol": 105.9, "log10_of_the_rate_per_second_with_1_mol_per_L_of_etchant": {"ωB97M-V": -5.8, "PBE0-D3(BJ)": -3.2, "r²SCAN-D4": 2.0, "LC-ωPBE-D3(BJ)": -9.3, "ωB97M-V in C-PCM": -7.1}, "log10_of_the_dilute_rate_constant_from_the_separate_reactants_by_ωB97M-V_L_per_mol_s": -5.8}, {"celsius": 80, "barrier_by_ωB97M-V_kJ_per_mol": 117.6, "log10_of_the_rate_per_second_with_1_mol_per_L_of_etchant": {"ωB97M-V": -4.5, "PBE0-D3(BJ)": -2.3, "r²SCAN-D4": 2.0, "LC-ωPBE-D3(BJ)": -7.6, "ωB97M-V in C-PCM": -5.7}}], "net_reaction": {"about": "That bond's reaction with the neutral reagent, between separate molecules in the continuum with no explicit water, each at 1 mol/L but for water, which is pure. The path's own products may differ from these, as by taking up water. Against eight measured equilibria, ωB97M-V's net reactions are 28 kJ/mol (109%) too favourable for the four in which HF replaces a borate's OH, and 6 (47%) off on average for the rest.", "smiles": "OO + O[Si]([SiH3])([SiH3])[GeH3] >> O + O[Si]([SiH3])([GeH3])O[SiH3]", "free_energy_at_25_C_kJ_per_mol": {"ωB97M-V": -518.7, "PBE0-D3(BJ)": -490.8, "r²SCAN-D4": -505.3, "LC-ωPBE-D3(BJ)": -507.4, "CCSD(T)": -527.3, "ωB97M-V in C-PCM": -520.9}, "energy_without_thermal_terms_by_ωB97M-V_kJ_per_mol": -534.0}, "other_saddles_or_held_points": {"about": "These are the structures' own B3LYP-D4 energies, with no thermal terms, above the reactants' complex. None is on the paths above.", "list": [{"between": ["intermediate 1", "an adduct"], "is_a_saddle": true, "energy_kJ_per_mol": 77.8, "changing_bonds_ang": ["O–H 1.26", "O–H 1.16"]}, {"between": ["the products' complex", "a side reaction's product"], "is_a_saddle": true, "energy_kJ_per_mol": 79.9, "changing_bonds_ang": ["O–Si 1.92", "Si–Si 2.46", "Si–O 2.52", "O–O 1.61"]}, {"between": ["the reactants' complex", "the products' complex"], "is_a_saddle": true, "energy_kJ_per_mol": 90.9, "changing_bonds_ang": ["Si–Si 2.45", "Si–O 1.81", "Si–O 2.55", "O–O 1.63", "O–H 1.56", "O–H 1.02", "O–H 1.02", "O–H 1.56"]}]}, "starts_in_the_search": 8819, "series": ["Si(OH)–SiH₃, with SiH₃ or GeH₃ on the centre, in which what changes is the number of GeH₃ groups on the centre", "Si(SiH₃)(OH)R–SiH₃, in which what changes is the group R on the centre", "Si(GeH₃)(SiH₃)(OH)–SiH₃ with each etchant"], "structures_ang": {"the separate cluster": ["O -1.982 -0.165 -0.846", "Si -0.429 -0.033 -0.214", "Si 0.600 -2.144 -0.056", "Si 0.759 1.325 -1.713", "Ge -0.472 0.991 1.957", "H -2.630 -0.680 -0.341", "H -0.190 -3.050 0.821", "H 0.728 -2.783 -1.394", "H 1.961 -1.992 0.527", "H 0.803 0.715 -3.069", "H 0.138 2.673 -1.819", "H 2.151 1.479 -1.215", "H 0.954 1.070 2.539", "H -1.346 0.171 2.931", "H -1.046 2.422 1.889"], "the reactants' complex": ["O -1.196 0.628 0.590", "Si 0.133 -0.112 1.294", "Si 0.678 0.975 3.311", "Ge 2.058 0.011 -0.137", "Si -0.458 -2.340 1.733", "O -2.533 -0.455 -1.474", "O -1.605 -0.339 -2.569", "O -0.775 3.087 -0.289", "O -0.162 -2.595 -2.377", "O -0.065 1.968 -2.659", "H -1.073 1.588 0.324", "H 1.867 0.328 3.930", "H -0.450 0.916 4.280", "H 1.000 2.406 3.059", "H 1.807 -0.613 -1.526", "H 3.248 -0.730 0.511", "H 2.477 1.481 -0.359", "H -1.611 -2.402 2.671", "H 0.704 -3.022 2.364", "H -0.823 -3.073 0.493", "H -2.033 -0.054 -0.710", "H -1.073 -1.183 -2.506", "H -0.007 3.493 0.142", "H -0.448 2.781 -1.175", "H -0.595 -3.218 -1.772", "H 0.655 -2.341 -1.917", "H 0.862 1.686 -2.627", "H -0.584 1.130 -2.606"], "saddle 1": ["O 0.484 1.356 -0.532", "Si -0.105 -0.106 -1.216", "Si -2.064 -0.072 -2.509", "Ge 1.450 -0.004 -3.190", "Si 0.712 -2.218 -0.571", "O -1.861 1.100 0.746", "O -1.179 -0.153 0.475", "O -1.446 0.490 4.506", "O 1.937 1.138 1.812", "O 0.028 -0.500 2.550", "H 0.933 1.955 -1.148", "H -2.142 1.183 -3.310", "H -1.998 -1.200 -3.480", "H -3.340 -0.200 -1.753", "H 1.025 -0.891 -4.397", "H 2.912 -0.456 -2.889", "H 1.621 1.422 -3.801", "H -0.084 -2.969 0.439", "H 0.798 -3.056 -1.799", "H 2.093 -2.070 -0.032", "H -1.154 1.747 0.534", "H -1.665 1.422 4.345", "H 2.787 0.711 1.623", "H -1.008 0.485 5.372", "H 1.513 1.274 0.931", "H 0.829 0.097 2.410", "H -0.507 -0.114 3.309", "H -0.568 -0.370 1.577"], "intermediate 1": ["O 0.975 0.913 -0.772", "Si -0.111 -0.390 -1.076", "Si -1.800 -0.138 -2.689", "Ge 1.502 -1.427 -2.763", "Si -0.108 -2.406 0.150", "O -1.390 1.779 0.170", "O -1.135 0.349 0.331", "O -1.111 2.433 3.901", "O 2.165 0.942 1.701", "O -0.151 0.375 2.644", "H 1.631 1.083 -1.464", "H -1.341 0.721 -3.819", "H -2.098 -1.479 -3.267", "H -3.087 0.430 -2.198", "H 0.863 -2.386 -3.816", "H 2.653 -2.291 -2.153", "H 2.276 -0.388 -3.642", "H -1.127 -2.561 1.227", "H -0.300 -3.524 -0.816", "H 1.228 -2.595 0.784", "H -0.494 2.106 -0.054", "H -1.778 2.200 4.568", "H 2.806 0.216 1.758", "H -1.576 3.013 3.276", "H 1.847 0.940 0.763", "H 0.821 0.593 2.401", "H -0.537 1.171 3.145", "H -0.623 0.323 1.709"], "saddle 2": ["O 1.379 -0.520 -0.655", "Si -0.337 -0.821 -0.506", "Si -1.019 -2.369 -2.133", "Ge 0.027 -2.332 1.447", "Si -2.363 0.033 0.559", "O 0.187 1.390 -2.307", "O -0.712 0.767 -1.139", "O 1.293 3.333 -0.841", "O 0.782 1.311 2.803", "O 2.226 1.508 0.658", "H 1.936 -1.280 -0.424", "H 0.040 -3.371 -2.451", "H -2.203 -3.130 -1.643", "H -1.409 -1.727 -3.422", "H -1.066 -3.422 1.634", "H 0.038 -1.575 2.814", "H 1.381 -3.106 1.441", "H -3.462 0.573 -0.293", "H -2.970 -1.100 1.326", "H -2.049 1.080 1.576", "H -0.530 1.672 -2.900", "H 0.860 2.704 -1.485", "H 1.673 1.476 1.515", "H 1.900 2.316 0.098", "H -0.081 1.732 2.654", "H 0.574 0.365 2.906", "H 1.965 3.813 -1.350", "H 1.941 0.679 0.118"], "the products' complex": ["O 1.284 -0.270 -0.796", "Si -0.009 -1.213 -0.379", "Si -1.008 -1.906 -2.386", "Ge 0.716 -2.989 1.067", "Si -1.847 -0.143 1.921", "O 0.900 1.799 -2.589", "O -1.117 -0.275 0.438", "O 0.484 2.932 1.455", "O 2.381 1.002 1.237", "O -1.082 2.424 -0.752", "H 1.111 1.008 -2.040", "H -0.044 -2.675 -3.215", "H -2.177 -2.775 -2.088", "H -1.476 -0.726 -3.162", "H -0.477 -3.619 1.819", "H 1.722 -2.466 2.114", "H 1.407 -4.098 0.248", "H -2.399 1.225 2.022", "H -2.937 -1.141 2.031", "H -0.848 -0.380 2.990", "H 0.564 1.442 -3.425", "H 0.836 3.834 1.416", "H -1.290 1.517 -0.465", "H -0.081 2.835 0.647", "H 2.337 0.459 2.039", "H 1.767 0.182 -0.038", "H 1.713 1.726 1.374", "H -0.430 2.292 -1.481"]}, "run_times": ["search by a learned potential (OrbMol-v2) plus a model of solvation (28 atoms): 806 s on 32 vCPUs (AMD EPYC).", "convergence of saddles, with the descents to their ends, by B3LYP-D4 in C-PCM water, in PySCF, 5 runs (28 atoms): 592 to 2,957 s each on 8 vCPUs (AMD EPYC, Intel Xeon).", "relaxation of the lowest candidates by B3LYP-D4 in C-PCM water, in PySCF, 4 runs (16 to 28 atoms): 193 to 642 s each on 8 vCPUs (AMD EPYC, Intel Xeon).", "vibrations by B3LYP-D4 in C-PCM water, in PySCF, 5 runs (28 atoms): 497 to 695 s each on 32 vCPUs (AMD EPYC, Intel Xeon).", "search by a learned potential (OrbMol-v2) plus a model of solvation, 3 runs (13 to 16 atoms): 24 to 121 s each on 16 vCPUs (AMD EPYC).", "relaxation of the lowest candidates by B3LYP-D4 in C-PCM water, in PySCF, 4 runs (3 to 15 atoms): 17 to 130 s each on 4 vCPUs (AMD EPYC).", "vibrations by B3LYP-D4 in C-PCM water, in PySCF, 2 runs (15 to 16 atoms): 145 to 203 s each on 16 vCPUs (Intel Xeon).", "vibrations by B3LYP-D4 in C-PCM water, in PySCF, 3 runs (3 to 13 atoms): 7 to 184 s each on 4 vCPUs (AMD EPYC, Intel Xeon).", "search by a learned potential (OrbMol-v2) plus a model of solvation, 2 runs (3 to 4 atoms): 10 to 60 s each on 4 vCPUs (AMD EPYC).", "def2-TZVPD single points in PySCF, in four functionals in SMD water, and in ωB97M-V also in C-PCM and a vacuum, 10 runs (3 to 28 atoms): 18 to 1,386 s each on 4 vCPUs (AMD EPYC, Intel Xeon)."]}